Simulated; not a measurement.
{"formula": "Eu2Sn2O7", "space_group": "Fd-3m", "property": "Mössbauer parameters", "of": {"nucleus": "119Sn"}, "method": {"name": "r²SCAN", "program": "dft", "known_error": "In our tests its isomer shifts missed 27 measured ones by 0.12 mm/s on average, and its splittings were typically a quarter off, and too large for tin(II)."}, "notes": ["The parameters are for atoms at rest. Velocities are for the γ ray of 23.87 keV. The splitting has the sign of eQVzz, for the excited level's tabulated quadrupole moment Q of −132 mb (Stone, IAEA, INDC(NDS)-0833, 2021).", "The hyperfine field rests on the calculated magnetic order, leaves out its orbital and dipolar parts, and isn't given as a value. At Sb in Pd₂MnSb it was 15% too large (Phys. Rev. C 13, OSTI 7362589).", "The isomer shift is against CaSnO₃ or SnO₂, from the density at the nucleus by a straight line that is fitted to the measured shifts of 27 sites. How well it ranks similar crystals hasn't been tested.", "Spin–orbit coupling is left out, which can move the gradients at and beside Eu and Sn. In our tests it moved some heavy elements' by next to nothing, and Bi's in Bi₂Se₃ by over half.", "The gradients are those of the magnetic state, whose order, uneven filling of the orbitals or slight distortion can give a site a gradient or an asymmetry that the structure's symmetry forbids.", "The remaining notes are on the crystal's structure and ground state.", "r²SCAN puts Eu's filled 4f levels too high, which narrows the gap of a compound of divalent Eu or closes it, and its volume can be 5% too small. It also binds trivalent Eu too weakly, by about 0.6 eV for each Eu atom beyond its usual error, in our test against measurement.", "Beside the open 4f shell of trivalent Ce, Eu or Yb, the gap in r²SCAN usually opens at the 4f levels, and was 4 to 8 times too narrow in our tests on five oxides.", "r²SCAN can choose the wrong magnetic order, or give one to a crystal that really has none."], "caution": "The crystal's structure or ground state is in some doubt; see the notes after the results.", "values": {"sites": {"Sn": {"isomer_shift_mm_per_s": 0.12, "quadrupole_splitting_mm_per_s": -0.68, "Vzz_1e21_V_per_m2": 8.22, "asymmetry": 0, "Vzz_axis": "along ⟨111⟩", "contact_hyperfine_field_T": null}}}, "structure": {"origin_choice": 2, "cell": {"a": 10.507}, "sites": [["Eu", "16c", 0, 0, 0], ["Sn", "16d", 0.5, 0.5, 0.5], ["O", "8a", 0.125, 0.125, 0.125], ["O", "48f", 0.4153, 0.125, 0.125]], "relaxed_in": "r²SCAN", "starting_structure": "a calculated one from the Materials Project"}, "ground_state": {"method": "r²SCAN", "program": "dft", "energy_above_hull_meV_per_atom": 0, "magnetic_order": "ferromagnetic"}, "notes_on_the_results": {"notes": ["At Sn the calculation gives a contact hyperfine field of +7.2 T, counted as positive along the crystal's net spin moment.", "By Löwdin's projections, Sn's valence shell holds 0.80 s and 1.46 p electrons, of which the p orbital along the axis of Vzz holds 0.47 electrons, and the two across it 0.49 each on average. These counts move charge from anions to cations, so they compare only between sites with like neighbours, and to about 0.03 electron. In our tests an imbalance of under 0.2 electron followed the gradient poorly. In a few test crystals an s electron was worth about +3.6 mm/s of shift, and a p electron −0.4.", "The remaining notes are on the crystal's structure and ground state.", "Its Eu has a moment of about 6 μB, which marks it as trivalent, or nearly so. The real trivalent ion has no moment in its ground state, since its orbital moment, which is left out here, cancels its spin. r²SCAN also puts its one empty majority-spin 4f level at or just above the Fermi level, which closes any real gap or makes it far too narrow."]}, "run_times": {"this_property": ["r²SCAN single point with electric field gradients (22 atoms, 128 k-points, spin-polarised): 48 s on 4 vCPUs (AMD EPYC).", "r²SCAN single point (22 atoms, 128 k-points, spin-polarised): 64 s on 4 vCPUs (AMD EPYC).", "Together these used 7.5 vCPU-minutes."]}}